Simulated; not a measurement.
{"formula": "Fe2P2O7", "space_group": "P2_1/c", "property": "relaxed structure and formation energy", "method": {"name": "r²SCAN+U (U = 2.5 eV on Fe)", "program": "dft", "known_error": "On oxides and halides with a U in our tests, it missed measured formation enthalpies by 0.03 eV per atom and volumes by 1% on average. Its competing phases and elements may have used any of our builds. Put on one zero, their energies agreed within 0.13 meV per atom in nine of ten, but about one magnetic run in fifty ended in another state."}, "notes": ["A learned potential took the relaxation's first steps, and DFT finished it. No distortion of lower symmetry was looked for, except any that an order of spins or orbitals brings, so the crystal may be unstable against one.", "The hull is built from a list of measured and predicted phases of these elements, in the same method. Most of those were relaxed by a learned potential and then loosely by DFT, which in a few left the potential's cell as it was.", "The energies of the metals with a U, and of O₂, F₂ and Cl₂, each have a shift that is fitted to measured formation enthalpies.", "A label such as O1 counts that element's sites, in the structure's order.", "The formation energy is relative to Fe's fitted energy, black P (measured enthalpies usually start from red P or else from white P, which lies higher) and O₂'s fitted energy.", "In our tests on oxides, the gap in r²SCAN with a U missed measured ones by 0.5 eV on average, and was about as often too wide as too narrow.", "r²SCAN+U can choose the wrong magnetic order, or give one to a crystal that really has none."], "caution": "Some of these results are doubtful; see the notes after them.", "values": {"formation_energy_eV_per_atom": -2.231, "energy_above_hull_meV_per_atom": 0, "band_gap_eV": 3.43, "gap_is_direct": false, "least_direct_gap_eV": 3.46, "density_g_per_cm3": 3.89, "volume_Å3_per_atom": 11.09, "magnetic_order": "antiferromagnetic", "kind_of_order_is_decided_in_this_method": true, "net_moment_μB_per_formula_unit": 0.0, "dimensions_of_bonding": 3, "is_polar": false, "nearest_neighbours_Å": {"P–O": 1.52, "Fe–O": 2.02}, "neighbours": {"Fe": "6 O at 2.02 to 2.41 Å", "P": "4 O (2 at 1.52, 1 at 1.53 and 1 at 1.58 Å)", "O1": "2 P at 1.58 Å (180° apart)", "O2": "1 P at 1.52 Å and 2 Fe at 2.14 Å", "O3": "1 P at 1.53 Å and 2 Fe at 2.02 and 2.41 Å", "O4": "1 P at 1.52 Å and 2 Fe at 2.09 and 2.21 Å"}, "shortest_distances_of_other_pairs_Å": {"Fe–Fe": 3.3}, "lowest_mixture_of_other_formulas": [{"formula": "Fe3(PO4)2", "space_group": "P2_1/c", "share_of_atoms": 0.591, "formation_energy_eV_per_atom": -2.156, "structure_is_from": "the Materials Project"}, {"formula": "FeP2O6", "space_group": "C2/c", "share_of_atoms": 0.409, "formation_energy_eV_per_atom": -2.291, "structure_is_from": "the Materials Project"}], "energy_above_that_mixture_meV_per_atom": -19}, "measured": ["Measured at an unlisted temperature: a = 4.467 Å, b = 9.896 Å, c = 5.208 Å and β = 97.52° (Chemistry of Materials, 2003; COD 4000291). The relaxed volume is 6.9% larger. In the measured cell, the relaxed fractional coordinates put every atom within 0.12 Å of its measured place.", "Measured: volume 10.37 Å³/atom (296 K, diffraction)."], "structure": {"cell": {"a": 4.509, "b": 9.991, "c": 5.459, "beta": 97.06}, "sites": [["Fe", "4e", 0.3853, 0.1568, 0.5992], ["P", "4e", 0.1444, 0.6104, 0.3452], ["O", "2a", 0, 0, 0], ["O", "4e", 0.1114, 0.2004, 0.2603], ["O", "4e", 0.288, 0.5381, 0.1432], ["O", "4e", 0.3793, 0.6812, 0.524]], "relaxed_in": "r²SCAN+U (U = 2.5 eV on Fe)", "before_relaxation": {"source": "a measured one from the Crystallography Open Database", "space_group": "P2_1/c", "cell": {"a": 4.467, "b": 9.896, "c": 5.208, "beta": 97.52}, "sites": [["Fe", "4e", 0.403, 0.1566, 0.5841], ["P", "4e", 0.1416, 0.6111, 0.343], ["O", "2a", 0, 0, 0], ["O", "4e", 0.1184, 0.2036, 0.2621], ["O", "4e", 0.2871, 0.5411, 0.1281], ["O", "4e", 0.3805, 0.6794, 0.5371]]}}, "notes_on_the_results": {"notes": ["Its volume ends 7% larger than in the measured structure from which it began, which is beyond the usual error.", "Through its 6 O, Fe shares edges with 3 Fe, and corners with 6 P. Through its 4 O, P shares corners with 6 Fe and 1 P (P–O–P 180°).", "Another structure of this formula, one from the Materials Project in space group P-1, lies 3 meV per atom above the crystal, which counts as a tie, and has nearly the same volume.", "The relaxed crystal is itself among the listed phases, one from the Materials Project, and the Materials Project or the COD lists a sample in its space group.", "Occupations of the d shells' natural orbitals, out of 1 for each spin, with U = 2.5 eV on Fe: Fe, majority 1.00 × 4, 0.99 and minority 0.99, 0.10, 0.07, 0.03 × 2.", "The electrons with a U may settle in several states, and this is the lowest that a search found in this cell.", "The band gap is indirect, from a point near k = (0.3, 0.5, −0.42) to Γ. The least direct gap lies at Γ. Here k is in the reciprocal axes of the conventional cell."]}, "run_times": {"relaxation_and_ground_state": ["The learned potential PET-OMat, first guess at the structure, which DFT may not use (22 atoms): 16 s on 4 vCPUs (AMD EPYC).", "r²SCAN+U single point, 11 runs (22 atoms): from 10 s (40 k-points, light settings) to 34 s (40 k-points, spin-polarised) on 4 vCPUs (AMD EPYC), summing to 4.4 min.", "r²SCAN+U single point, 13 runs (spin-polarised): from 8 s (22 atoms, 40 k-points, light settings) to 53 s (22 atoms, 168 k-points) on 16 vCPUs, summing to 4.4 min.", "r²SCAN+U search for the lowest filling of the orbitals, 2 runs (22 atoms, 12 k-points, spin-polarised, light settings): 36 to 96 s each on 4 vCPUs (AMD EPYC).", "r²SCAN+U relaxation (22 atoms, 40 k-points, spin-polarised, 6 steps): 21 s on 16 vCPUs (AMD EPYC).", "r²SCAN+U single point with band energies, 2 runs (22 atoms, 168 k-points, spin-polarised): 40 s (bands at 40 k-points) and 53 s (bands at 111 k-points) on 16 vCPUs (AMD EPYC).", "Together these used 2.1 vCPU-hours."]}}